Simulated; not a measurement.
{"formula": "Ge4Te3Se", "space_group": "P2/c", "property": "effective masses", "method": {"name": "r²SCAN+rVV10 without spin–orbit coupling or phonons, as the bare bands' conductivity masses, averaged over each edge's carriers at 300 K", "program": "The DFT code and BoltzTraP2 26.3.1"}, "notes": ["A carrier's mass is the harmonic mean over directions.", "The distance to the next band is the least at one k-point, among the states within 0.1 eV of the edge.", "Spin–orbit coupling on its heavy atoms can change the masses markedly.", "Coordinates of k are in the reciprocal axes of the conventional cell."], "caution": "Some of these results are doubtful; see the notes after them.", "values": {"electron_mass_mₑ": 0.11, "electron_masses_by_direction_mₑ": {"at 14° from [10−1]": 0.043, "at 14° from [101]": 0.34, "along b": 1.2}, "electron_density_of_states_mass_mₑ": 0.51, "effective_density_of_conduction_states_at_300_K_per_cm3": 9.2e+18, "conduction_bottom_at": "Γ", "distance_to_the_next_conduction_band_eV": 0.0, "hole_mass_mₑ": 0.083, "hole_masses_by_direction_mₑ": {"at 14° from the normal to the ab plane": 0.052, "at 14° from a": 0.074, "along b": 0.32}, "hole_density_of_states_mass_mₑ": 0.16, "effective_density_of_valence_states_at_300_K_per_cm3": 1.6e+18, "valence_top_at": "near k = (0.42, 0, −0.41)", "distance_to_the_next_valence_band_eV": 0.56}, "structure": {"cell": {"a": 7.178, "b": 8.523, "c": 7.197, "beta": 109.95}, "sites": [["Ge", "4g", 0.2473, 0.1483, 0.4917], ["Ge", "4g", 0.2679, 0.3413, 0.0157], ["Te", "2e", 0, 0.3722, 0.25], ["Te", "2e", 0, 0.8774, 0.25], ["Te", "2f", 0.5, 0.6231, 0.25], ["Se", "2f", 0.5, 0.1377, 0.25]], "relaxed_in": "r²SCAN+rVV10", "starting_structure": "a calculated one from the Alexandria database"}, "ground_state": {"method": "r²SCAN+rVV10", "program": "dft", "energy_above_hull_meV_per_atom": 60, "magnetic_order": "none"}, "notes_on_the_results": {"notes": ["The gap of these bands, 0.32 eV, is well under HSE06's with spin–orbit coupling, 0.55, so a light band's mass is probably too light.", "The interpolation failed our checks on a uniform k-mesh of 128 points, so these masses are from one of 384, with any finer points near the band edges.", "The remaining notes are on the crystal's structure and ground state.", "In r²SCAN+rVV10, a gap as narrow as this crystal's is often half the real one, or less."], "on_the_method": {"known_error": "These bands' gap is far from HSE06's, which our tests don't cover, and a light band's mass can then be off by a factor of two or more."}}, "run_times": {"this_property": ["r²SCAN+rVV10 single point with band energies, 12 runs (16 atoms, 60 k-points): from 19 s (bands at 46 k-points) to 79 s (bands at 749 k-points) on 16 vCPUs (AMD EPYC), summing to 8.5 min.", "BoltzTraP2, band interpolation and Boltzmann transport (16 atoms, 9 bands, 799 irreducible k-points): 26 s on 4 vCPUs (AMD EPYC).", "BoltzTraP2, band interpolation and Boltzmann transport (16 atoms, 9 bands, 2,362 irreducible k-points): 2.6 min on 32 vCPUs (AMD EPYC).", "Together these used 3.7 vCPU-hours."]}}